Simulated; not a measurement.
{"formula": "CdSc2Se4", "space_group": "Fd-3m", "property": "point defect", "of": {"defect": "interstitial H"}, "method": {"name": "DD-RSH-CAM supercell at one k-point, with the atoms held where r²SCAN+rVV10 left them after a search in PBEsol, and corrected for its size", "program": "VASP 6.6.1, with our DFT code for the band gap and the permittivities, and pydefect 0.10.1 for the correction", "known_error": "Hydrogen's levels were 0.13 eV from measured ones on average in eight semiconductors."}, "notes": ["Charges from +1 to −1 were calculated, in a supercell of 56 atoms whose images lie 11.2 Å apart. There, at one mean-value k-point, away from Γ, VASP relaxed ten defect structures with PBEsol, and then, with r²SCAN+rVV10, the best at each charge that the defect held. A relaxation stops, often at its first step in the second functional, once it is predicted to gain under 4 meV more in the first or 8 meV in the second, and that gain is counted. One that runs out of steps may have up to 50 meV left. The size correction (after Kumagai and Oba) uses a static permittivity of 15.5.", "Only its likeliest places were calculated, so a lower one may have been missed. Only the nearest neighbours are listed, so longer bonds may be left out.", "A shallow level's depth isn't the hybrid's own, since the model takes its mass and permittivity from the study in r²SCAN."], "caution": "The crystal's structure or ground state is in some doubt; see the notes after the results.", "structure": {"origin_choice": 2, "cell": {"a": 11.229}, "sites": [["Cd", "8a", 0.125, 0.125, 0.125], ["Sc", "16d", 0.5, 0.5, 0.5], ["Se", "32e", 0.2596, 0.2596, 0.2596]], "relaxed_in": "r²SCAN+rVV10", "starting_structure": "a calculated one from the Materials Project"}, "values": {"host_band_gap_eV": 1.7, "stable_charges": [1, 0], "transition_levels": [{"charges": "+1/0", "above_valence_band_eV": 1.69, "below_conduction_band_eV": 0.01, "kind": "shallow donor"}]}, "ground_state": {"method": "r²SCAN+rVV10", "program": "our DFT code", "energy_above_hull_meV_per_atom": 0, "magnetic_order": "none"}, "notes_on_the_results": {"notes": ["VASP then ran DD-RSH-CAM on three of the defect's structures and on the perfect cell, with the atoms held. Those are the states that were stable in r²SCAN or might become so, and the hybrid hasn't tested any other charge. The valence-band top is the perfect cell's highest level, moved by r²SCAN's step from its k-point to the true top, and the gap of 1.7 eV is DD-RSH-CAM's by our DFT code. DD-RSH-CAM's share of exact exchange falls from 100% at short range to 13% at long range, which is the inverse of the crystal's electronic permittivity, and is half way between at 0.4 Å.", "As the Fermi level rises through the gap, the defect's charge goes from +1 to 0. (+1/0) is shallow: no deeper state of its electron was found, and a hydrogen-like model with a calculated band mass of 0.25 free-electron masses binds it by roughly 0.014 eV. No negative state was found to be stable in the gap (though the crossing (+1/−1) lies only 0.01 eV inside the conduction band).", "Counting from the valence-band top, the study from r²SCAN+rVV10's energies, in HSE06's gap of 1.4 eV, has (+1/−1) at 1.32 eV. That puts (+1/−1) 0.04 eV below HSE06's conduction-band bottom.", "At a charge of +1, it has 1 Se at 1.53 Å.", "The remaining notes are on the crystal's structure and ground state.", "At its size, the gap in r²SCAN+rVV10 is typically 20 to 40% too narrow, by our tests, and can be under half the real one."]}, "run_times": {"this_property": ["Our DFT code, r²SCAN DFPT permittivity and Born charges with their ground state (14 atoms, 4×4×4 k-mesh, 6×6×6 k-mesh for the density and further k-points of its own for the field's response): 36 s on 16 vCPUs (AMD EPYC).", "Our DFT code, RPA@r²SCAN dielectric matrix at one q-point with its ground state (14 atoms, 1 k-point, 1,477 empty bands, 150 eV screening cutoff): 37 s on 16 vCPUs (Intel Xeon).", "Our DFT code, DD-RSH-CAM single point (14 atoms, 4×4×4 k-mesh): 1.7 min on 16 vCPUs (Intel Xeon).", "Our DFT code, r²SCAN single point, 2 runs (14 atoms): 6 s (3×3×3 k-mesh) and 10 s (5×5×5 k-mesh) on 4 vCPUs (AMD EPYC).", "Our DFT code, r²SCAN single point with band energies, 2 runs (14 atoms, 4×4×4 k-mesh): 10 s (bands at 2 k-points) and 20 s (bands at 32 k-points) on 4 vCPUs (AMD EPYC).", "Our DFT code, HSE06 single point (14 atoms, 4×4×4 k-mesh): 33 s on 16 vCPUs (AMD EPYC 9R45).", "Our DFT code, r²SCAN single point with band energies (14 atoms, 4×4×4 k-mesh, bands at 4 k-points): 5 s on 4 vCPUs (AMD EPYC 9R45).", "Our DFT code, r²SCAN DFPT Γ-point phonons, permittivity and Born charges with their ground state (14 atoms, 4×4×4 k-mesh, 6×6×6 k-mesh for the density and further k-points of its own for the field's response): 2.4 min on 4 vCPUs (Intel Xeon 6975P-C).", "pydefect, finite-size charge corrections, 12 runs: 2 to 3 s each on 4 vCPUs, summing to 25 s.", "Its runs, timed or not, include those on the perfect crystal, and the semilocal search for the defect's structures."]}}